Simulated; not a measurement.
{"material": "amorphous Al₀.₇Si₀.₃O₁.₂N₀.₃ on GaN", "family": "amorphous insulators on GaN and silicon carbide", "design": {"channel": "GaN", "host": "Al", "guest": "Si", "share": 0.3, "nitrogen": 0.2}, "what": "one cell of amorphous Al₀.₇Si₀.₃O₁.₂N₀.₃", "formula": "Al35N15O60Si15", "method": "Quenched from the melt with the learned potential PET-MAD, which also gave the vibrations, and relaxed with its cell in r²SCAN (our DFT code). The gap with vibrations is from one snapshot, so its difference from the gap at rest is noisy. A gap is at Γ. It passes over one filled level for every 20 anions, and up to as many empty ones that are spread over fewer than ten atoms. Our DFT code is version 0.2.0, and VASP is version 6.6.1, in our patched build r10. PET-MAD gives forces in two ways, as the gradient of its energy and by a quicker direct prediction, which needn't agree with it. This cell was quenched with the gradient, and the glasses in the method's own check against measurements with the direct forces. The optical permittivity is from r²SCAN in VASP.", "check_against_measurements": {"summary": "Barriers for holes were compared with 18 photoemission values from three groups, mostly of simple oxides on GaN. A change of insulator within one group's values was 0.63 eV off, against 1.03 eV for predicting no change, but among the metal oxides alone it was hardly better than predicting no change. Barriers for electrons failed the same check (1.6 eV off, no better than no change), and oxynitrides, the interface's own dipole and the other properties are unchecked.", "properties": {"barrier for holes": {"bar": "missed, with an error in a change of 0.63 eV, where 0.5 was allowed and predicting no change gives 1.03", "least_change_taken_as_resolved": "0.65 eV"}}, "failed": {"barrier for electrons": "an error in a change of 1.63 eV, against a bar of 0.50 and 1.60 for predicting no change"}}, "known_limit": "Against 12 measured cases on GaN and SiC, ten of this method's conduction edges were within about 0.8 eV, as often high as low. MgO's was about 3 eV too low, and that of an oxide of Al and Ti 1.5 eV too high. So a change in the barrier for electrons between insulators was no better than predicting none.", "caveats": ["By our own rule, a cell is partly crystallised if its cations' strongest Bragg peak is over half a perfect crystal's. Glassy ones have 0.15 to 0.4 of it, and some lie between.", "The hybrid's gaps of these glasses can miss those of real films by about 2 eV either way. Silica's is 9.9 eV against a measured 8.9 (Afanas'ev and Stesmans, 2000), and MgO's barriers on GaN are 2.3 eV for holes and 0.1 for electrons, against a measured 1.2 and 2.8 (Supardan and colleagues, 2019)."], "quench_ps": 13.8, "partly_crystallised": false, "density_g_cm3": 2.515, "optical_permittivity_zz": 2.574, "gap_ev": {"r2scan": 3.659, "hse06": 4.562, "dielectric_dependent_pbe0": 6.535, "dielectric_dependent_pbe0_with_vibrations": 6.519}, "cations": {"Al": {"anions_around": 4.286, "median_bond_angstrom": 1.817}, "Si": {"anions_around": 4.0, "median_bond_angstrom": 1.658}}, "largest_force_left_ev_angstrom": 0.04, "structure_from_learned_potential": {"lattice_angstrom": [[11.879, 0.0, 0.0], [0.0, 11.879, 0.0], [0.0, 0.0, 11.879]], "sites_fractional": [["O", 0.7885, 0.1988, 0.4533], ["O", 0.076, 0.4777, 0.6955], ["O", 0.8688, 0.3963, 0.3517], ["O", 0.2955, 0.3161, 0.5021], ["Al", 0.2591, 0.6103, 0.947], ["Si", 0.7835, 0.4052, 0.2408], ["Al", 0.3744, 0.4026, 0.5907], ["Al", 0.7939, 0.2659, 0.5975], ["O", 0.2587, 0.1806, 0.3046], ["O", 0.0825, 0.9783, 0.3444], ["Si", 0.6457, 0.6137, 0.743], ["Si", 0.7395, 0.8368, 0.0092], ["Si", 0.8083, 0.6788, 0.1671], ["O", 0.7247, 0.5804, 0.6345], ["O", 0.14, 0.7479, 0.3462], ["O", 0.6774, 0.3509, 0.6444], ["O", 0.7266, 0.9588, 0.3666], ["Al", 0.5331, 0.4572, 0.3613], ["Al", 0.1867, 0.8795, 0.3838], ["Al", 0.5556, 0.2465, 0.2583], ["O", 0.2575, 0.5775, 0.2763], ["Al", 0.6815, 0.285, 0.78], ["Al", 0.0159, 0.4801, 0.8523], ["Al", 0.9806, 0.4997, 0.1083], ["N", 0.8871, 0.0658, 0.249], ["Al", 0.6107, 0.4756, 0.5838], ["Al", 0.8334, 0.5957, 0.9257], ["Al", 0.5455, 0.6861, 0.2411], ["N", 0.2569, 0.8913, 0.7644], ["O", 0.5025, 0.9332, 0.5192], ["O", 0.5804, 0.0878, 0.9817], ["N", 0.7824, 0.9009, 0.8783], ["O", 0.8255, 0.3078, 0.151], ["Al", 0.9197, 0.1623, 0.1196], ["O", 0.1571, 0.4903, 0.9267], ["Si", 0.1755, 0.375, 0.0079], ["O", 0.8715, 0.7761, 0.2422], ["O", 0.3278, 0.1456, 0.1118], ["Al", 0.5671, 0.2385, 0.9631], ["Si", 0.4006, 0.6125, 0.7128], ["O", 0.4195, 0.2812, 0.9387], ["N", 0.8182, 0.7142, 0.027], ["O", 0.5564, 0.9452, 0.7523], ["Al", 0.612, 0.8823, 0.4238], ["Al", 0.8263, 0.3285, 0.9966], ["Al", 0.1625, 0.8698, 0.8922], ["Al", 0.3634, 0.2345, 0.3959], ["O", 0.3515, 0.6196, 0.8353], ["Si", 0.3806, 0.2685, 0.0722], ["O", 0.03, 0.6309, 0.0815], ["O", 0.5367, 0.8125, 0.3215], ["O", 0.6488, 0.7786, 0.5238], ["O", 0.4057, 0.7347, 0.1779], ["O", 0.0646, 0.3728, 0.0903], ["O", 0.952, 0.0451, 0.7886], ["O", 0.8566, 0.6376, 0.4431], ["N", 0.4793, 0.554, 0.2589], ["O", 0.3298, 0.5678, 0.0648], ["Al", 0.5269, 0.0625, 0.8381], ["O", 0.1474, 0.5615, 0.4737], ["Al", 0.0221, 0.7155, 0.9655], ["Al", 0.4216, 0.8658, 0.242], ["Si", 0.032, 0.3469, 0.6595], ["O", 0.5683, 0.1991, 0.8039], ["O", 0.3135, 0.531, 0.6352], ["O", 0.6085, 0.8159, 0.9662], ["O", 0.452, 0.3348, 0.3237], ["Al", 0.645, 0.8564, 0.8319], ["O", 0.6788, 0.6861, 0.2004], ["O", 0.0438, 0.5439, 0.2898], ["O", 0.3459, 0.296, 0.697], ["N", 0.8895, 0.1905, 0.9759], ["N", 0.9241, 0.3369, 0.5715], ["O", 0.6379, 0.5403, 0.4456], ["Al", 0.3676, 0.0721, 0.2416], ["O", 0.8, 0.2072, 0.7364], ["N", 0.8404, 0.5346, 0.2001], ["O", 0.1998, 0.2808, 0.9104], ["Al", 0.3168, 0.2349, 0.8329], ["Al", 0.1637, 0.5735, 0.6143], ["O", 0.1317, 0.269, 0.6127], ["O", 0.1949, 0.0133, 0.9225], ["Al", 0.5354, 0.8314, 0.6308], ["O", 0.9658, 0.6256, 0.852], ["O", 0.6593, 0.1375, 0.2275], ["N", 0.2718, 0.348, 0.1116], ["O", 0.7069, 0.581, 0.8554], ["Si", 0.2631, 0.0245, 0.8061], ["Al", 0.1987, 0.2254, 0.1798], ["Al", 0.9222, 0.1834, 0.8289], ["O", 0.4774, 0.9822, 0.1672], ["Si", 0.9153, 0.9379, 0.8597], ["Al", 0.3601, 0.9793, 0.4772], ["Al", 0.7592, 0.1032, 0.3362], ["Al", 0.8196, 0.9134, 0.2396], ["O", 0.4029, 0.7455, 0.6527], ["O", 0.6875, 0.3234, 0.9278], ["N", 0.3213, 0.9465, 0.3233], ["Si", 0.259, 0.2153, 0.6075], ["Al", 0.9117, 0.5493, 0.3471], ["O", 0.5157, 0.2688, 0.1112], ["N", 0.0114, 0.8616, 0.918], ["Al", 0.6127, 0.0255, 0.1193], ["N", 0.5263, 0.5471, 0.7009], ["N", 0.7315, 0.9294, 0.1169], ["O", 0.1788, 0.7066, 0.6668], ["O", 0.0231, 0.1954, 0.3824], ["O", 0.4686, 0.1367, 0.3347], ["Al", 0.7268, 0.649, 0.5], ["Si", 0.2593, 0.8134, 0.6464], ["O", 0.3826, 0.0882, 0.8418], ["O", 0.6188, 0.7494, 0.7347], ["O", 0.994, 0.3169, 0.7909], ["Si", 0.1483, 0.6135, 0.3475], ["O", 0.0672, 0.1497, 0.1754], ["O", 0.3283, 0.1224, 0.5241], ["Al", 0.9231, 0.2834, 0.4318], ["Si", 0.0235, 0.0879, 0.3003], ["Si", 0.3609, 0.5965, 0.1924], ["O", 0.4962, 0.4128, 0.5139], ["N", 0.8976, 0.4597, 0.9671], ["O", 0.2287, 0.1315, 0.7245], ["O", 0.1774, 0.7318, 0.9457], ["O", 0.6555, 0.3725, 0.2805], ["N", 0.2527, 0.8826, 0.5266]]}, "structure_after_r2scan": {"lattice_angstrom": [[11.99, 0.014, 0.178], [0.014, 11.78, -0.039], [0.178, -0.039, 11.856]], "sites_fractional": [["O", 0.791, 0.2007, 0.453], ["O", 0.0822, 0.4731, 0.6949], ["O", 0.8645, 0.3998, 0.3525], ["O", 0.2951, 0.3184, 0.5069], ["Al", 0.2563, 0.6104, 0.9514], ["Si", 0.7832, 0.4059, 0.2417], ["Al", 0.3772, 0.4008, 0.5936], ["Al", 0.7977, 0.2663, 0.5972], ["O", 0.2594, 0.1801, 0.3082], ["O", 0.0831, 0.9803, 0.3451], ["Si", 0.6444, 0.6133, 0.7421], ["Si", 0.7411, 0.8368, 0.0045], ["Si", 0.809, 0.6788, 0.1616], ["O", 0.7222, 0.5801, 0.6304], ["O", 0.1356, 0.7497, 0.3566], ["O", 0.68, 0.3509, 0.6443], ["O", 0.7234, 0.9616, 0.3636], ["Al", 0.5314, 0.4591, 0.3619], ["Al", 0.186, 0.8818, 0.3886], ["Al", 0.5539, 0.2479, 0.2581], ["O", 0.2561, 0.5851, 0.2741], ["Al", 0.6823, 0.2855, 0.7801], ["Al", 0.0186, 0.4759, 0.8505], ["Al", 0.9721, 0.4955, 0.0981], ["N", 0.8876, 0.0667, 0.2468], ["Al", 0.611, 0.4739, 0.5831], ["Al", 0.8336, 0.5937, 0.9186], ["Al", 0.5468, 0.6852, 0.2377], ["N", 0.2589, 0.8893, 0.7691], ["O", 0.4998, 0.9346, 0.5203], ["O", 0.5797, 0.089, 0.9817], ["N", 0.7849, 0.8982, 0.8713], ["O", 0.8277, 0.3075, 0.1512], ["Al", 0.924, 0.165, 0.1178], ["O", 0.1562, 0.4893, 0.9297], ["Si", 0.1724, 0.3731, 0.0113], ["O", 0.8679, 0.7772, 0.2373], ["O", 0.3295, 0.1442, 0.1139], ["Al", 0.5649, 0.2411, 0.9638], ["Si", 0.4018, 0.6133, 0.7159], ["O", 0.418, 0.2834, 0.9404], ["N", 0.8218, 0.7146, 0.0208], ["O", 0.5585, 0.9471, 0.752], ["Al", 0.6096, 0.8843, 0.4227], ["Al", 0.824, 0.3244, 0.9948], ["Al", 0.1609, 0.8687, 0.8959], ["Al", 0.3617, 0.2363, 0.3976], ["O", 0.3492, 0.6224, 0.8382], ["Si", 0.378, 0.2701, 0.0746], ["O", 0.0219, 0.629, 0.0825], ["O", 0.5385, 0.8125, 0.32], ["O", 0.6458, 0.7818, 0.5232], ["O", 0.411, 0.7355, 0.1744], ["O", 0.0578, 0.371, 0.0895], ["O", 0.9545, 0.0429, 0.7806], ["O", 0.851, 0.6434, 0.4385], ["N", 0.4774, 0.5545, 0.2591], ["O", 0.3306, 0.5674, 0.0649], ["Al", 0.5262, 0.064, 0.84], ["O", 0.1597, 0.5589, 0.4769], ["Al", 0.0161, 0.7146, 0.9662], ["Al", 0.4245, 0.8656, 0.2425], ["Si", 0.0339, 0.3437, 0.6569], ["O", 0.568, 0.2014, 0.8047], ["O", 0.3177, 0.5308, 0.639], ["O", 0.6121, 0.8157, 0.9638], ["O", 0.4503, 0.3371, 0.3254], ["Al", 0.6475, 0.8577, 0.8287], ["O", 0.6787, 0.6814, 0.1917], ["O", 0.0455, 0.545, 0.3012], ["O", 0.3454, 0.2956, 0.6995], ["N", 0.8901, 0.1864, 0.9745], ["N", 0.9276, 0.3379, 0.5707], ["O", 0.6337, 0.543, 0.4446], ["Al", 0.3688, 0.072, 0.2438], ["O", 0.8018, 0.2078, 0.7365], ["N", 0.8413, 0.5348, 0.1981], ["O", 0.1992, 0.2787, 0.913], ["Al", 0.3177, 0.2349, 0.8358], ["Al", 0.1707, 0.5717, 0.6172], ["O", 0.1304, 0.2586, 0.613], ["O", 0.1943, 0.0121, 0.929], ["Al", 0.5344, 0.8327, 0.632], ["O", 0.9691, 0.6225, 0.8498], ["O", 0.6597, 0.1401, 0.2264], ["N", 0.2655, 0.3464, 0.1141], ["O", 0.709, 0.5803, 0.8507], ["Si", 0.2644, 0.0232, 0.8118], ["Al", 0.2003, 0.2197, 0.1834], ["Al", 0.9225, 0.181, 0.8261], ["O", 0.4805, 0.983, 0.1684], ["Si", 0.917, 0.9365, 0.8544], ["Al", 0.3598, 0.9782, 0.4786], ["Al", 0.7583, 0.1071, 0.3346], ["Al", 0.8173, 0.9155, 0.2351], ["O", 0.4042, 0.7452, 0.6533], ["O", 0.6874, 0.3225, 0.929], ["N", 0.3219, 0.9452, 0.3253], ["Si", 0.2596, 0.2137, 0.6113], ["Al", 0.9101, 0.5543, 0.3432], ["O", 0.5116, 0.2714, 0.1123], ["N", 0.01, 0.8612, 0.9153], ["Al", 0.6146, 0.0267, 0.1179], ["N", 0.5263, 0.5458, 0.704], ["N", 0.7336, 0.931, 0.1123], ["O", 0.1797, 0.7058, 0.6713], ["O", 0.0228, 0.1996, 0.3752], ["O", 0.4674, 0.1378, 0.3345], ["Al", 0.7222, 0.6513, 0.4977], ["Si", 0.2592, 0.8133, 0.6491], ["O", 0.3827, 0.0874, 0.8457], ["O", 0.6174, 0.7495, 0.7337], ["O", 0.9942, 0.3152, 0.7893], ["Si", 0.1488, 0.6146, 0.3534], ["O", 0.07, 0.146, 0.1717], ["O", 0.3297, 0.1228, 0.5253], ["Al", 0.9244, 0.2882, 0.4289], ["Si", 0.0221, 0.087, 0.2977], ["Si", 0.3627, 0.5981, 0.1919], ["O", 0.4994, 0.408, 0.5159], ["N", 0.895, 0.4566, 0.962], ["O", 0.232, 0.13, 0.7298], ["O", 0.1727, 0.7314, 0.952], ["O", 0.6548, 0.3738, 0.2803], ["N", 0.2515, 0.8837, 0.5303]]}, "run_times": ["r²SCAN and HSE06 on the channel's crystal in our DFT code (4 atoms): 11 s on 16 vCPUs (Intel Xeon).", "melt and quench of the insulator on the channel with PET-MAD, 10 runs (309 atoms): 877 to 7,105 s each on 16 vCPUs (AMD EPYC, Intel Xeon).", "r²SCAN relaxation of the stack in our DFT code, 10 runs (399 atoms): 389 to 1,146 s each on 16 vCPUs (AMD EPYC, Intel Xeon).", "melt, quench and vibrations of the glass with PET-MAD, on its energy's gradient, 6 runs (125 atoms): 3,963 to 4,292 s each on 4 vCPUs (AMD EPYC).", "r²SCAN relaxation of the glass in our DFT code, 6 runs (125 atoms): 87 to 322 s each on 16 vCPUs (AMD EPYC).", "levels of the glass in our DFT code, once with HSE06 and twice with dielectric-dependent PBE0, 6 runs (125 atoms): 143 to 251 s each on 16 vCPUs (AMD EPYC, Intel Xeon)."]}